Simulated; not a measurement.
{"material": "amorphous B₆₀Li₂₅Si₁₅ oxide", "nominal_atomic_percent": {"B": 25.81, "Li": 10.75, "O": 56.99, "Si": 6.45}, "how_its_cells_were_made": "The learned potential PET-MAD-S 1.6 cooled 6 melts of about 99 atoms (starting temperature 2400 to 3500 K) at 67 to 97 K/ps, with its pressure corrected to DFT's, to 45% of their starting temperature, and then to 300 K in a few ps. VASP, in r²SCAN+rVV10 without spin, then relaxed each glass's atoms and volume at 0 K. Springs kept the hot anions from pairing. So fast a quench leaves more disorder than a real glass has, and the composition may really crystallise or unmix.", "caution": "Some of these results are doubtful; see the notes after them.", "cell": "Number 6 of 6. One cell's values scatter about the glass's.", "atoms_in_the_cell": {"B": 27, "Li": 11, "O": 58, "Si": 6}, "structure": {"method": "A learned potential's quench, last relaxed in r²SCAN+rVV10 by our DFT code.", "cubic_cell_side_angstrom": 10.46, "positions_angstrom": {"B": [[1.18, 9.09, 8.28], [4.82, 8.25, 9.89], [9.68, 10.2, 7.13], [7.48, 8.43, 4.81], [3.64, 0.41, 6.52], [5.93, 7.07, 3.17], [2.84, 2.63, 7.16], [5.61, 4.7, 4.3], [6.86, 2.74, 7.25], [9.32, 7.01, 5.41], [1.34, 0.7, 9.74], [2.89, 5.08, 7.7], [2.1, 2.87, 10.36], [9.61, 4.29, 1.66], [7.54, 3.19, 4.8], [7.54, 1.14, 0.45], [0.65, 3.23, 8.3], [9.53, 4.6, 5.11], [1.04, 4.83, 6.38], [5.63, 1.36, 2.05], [3.48, 3.6, 4.83], [8.56, 9.36, 1.15], [2.19, 9.6, 4.97], [2.21, 6.98, 9.2], [2.15, 0.17, 2.94], [2.49, 6.63, 1.26], [9.62, 1.91, 9.68]], "Li": [[1.2, 7.83, 3.65], [1.36, 5.04, 3.21], [1.51, 7.36, 6.24], [8.15, 6.56, 1.59], [1.12, 1.73, 5.63], [6.88, 6.28, 6.16], [7.44, 3.77, 9.92], [4.97, 3.8, 9.15], [3.74, 0.24, 9.23], [4.16, 7.35, 4.93], [6.8, 3.86, 1.85]], "O": [[6.75, 4.06, 3.88], [7.07, 1.16, 7.03], [5.63, 0.04, 2.37], [2.77, 3.38, 0.97], [5.34, 6.0, 4.04], [7.14, 7.59, 3.79], [6.47, 3.06, 8.44], [5.32, 7.33, 6.5], [5.42, 7.04, 9.9], [2.59, 8.37, 5.16], [4.62, 2.19, 2.48], [0.47, 4.67, 5.14], [7.37, 1.78, 4.49], [4.35, 8.79, 8.7], [2.04, 1.51, 2.75], [6.69, 9.16, 7.83], [0.07, 7.33, 5.06], [8.8, 5.7, 5.51], [4.61, 9.02, 0.53], [8.25, 0.13, 1.27], [1.55, 7.78, 8.23], [1.28, 3.59, 9.61], [9.8, 2.68, 8.58], [2.98, 5.93, 8.76], [6.28, 6.54, 1.87], [1.36, 9.98, 3.87], [8.49, 4.69, 1.19], [0.44, 4.44, 7.52], [4.61, 9.93, 6.46], [5.76, 4.54, 0.26], [8.89, 8.17, 1.08], [8.96, 3.48, 4.67], [0.08, 0.98, 10.11], [0.22, 3.95, 2.18], [2.71, 2.9, 5.7], [4.72, 4.03, 5.13], [8.46, 2.09, 10.37], [6.62, 1.9, 1.29], [6.81, 0.46, 9.8], [9.29, 0.33, 5.95], [2.06, 7.26, 0.04], [2.52, 0.27, 5.72], [2.4, 1.5, 10.09], [8.92, 10.28, 8.27], [7.13, 3.48, 6.18], [8.34, 7.96, 5.77], [4.87, 8.09, 3.11], [1.49, 2.28, 7.57], [3.76, 6.07, 1.24], [7.05, 9.73, 4.93], [1.73, 9.95, 9.19], [3.08, 9.89, 2.29], [0.41, 9.54, 7.22], [1.74, 6.66, 2.34], [3.74, 1.47, 7.38], [2.28, 5.49, 6.49], [3.4, 3.82, 7.85], [2.95, 3.83, 3.55]], "Si": [[5.23, 8.68, 7.29], [3.1, 2.7, 2.39], [7.72, 0.62, 5.5], [5.27, 5.97, 0.7], [4.58, 9.31, 2.12], [7.32, 0.07, 8.35]]}}, "density": {"method": "The volume that VASP's r²SCAN+rVV10 gave after the learned potential's quench.", "known_error": "It was 4% from the measured density (root mean square) in 45 oxide glasses and dense films.", "g_per_cm3": 2.13}, "thermal_conductivity": {"method": "Calculated by the harmonic theory of Allen and Feldman, in r²SCAN+rVV10 without spin, by our plane-wave PAW DFT code. That relaxed the cell's atoms again at its volume, to 0.003 eV/Å, and found its force constants by perturbation theory, at 500 eV and Γ. They were interpolated to 4×4×4 wavevectors, with the long-ranged forces of the Born charges. A mode's diffusivity sums its couplings to the others by the heat flux, and we gave that sum's delta function a Gaussian's standard deviation of 1.7 meV, which is four spacings of the lower half of the modes. The modes have Bose–Einstein statistics, and the structure is frozen at every temperature. Anharmonicity, the long free paths of sound waves, any electrons' heat and a film's interfaces are left out.", "known_error": "It usually reads low, and it failed its check on films. For about 55 bulk oxide glasses at room temperature, it gave a median 0.8 of the measured value, and 0.65 to 1.1 for eight in ten. About a quarter of those were measured as diffusivities, which we multiplied by our own heat capacities. For 19 oxide and nitride films the median was 0.8 too, but that range was 0.5 to 1.6, and it predicted the changes between one laboratory's films no better than assuming none. In–Zn and In–Ga–Zn oxides read 0.45 to 0.75, and no oxide of Hf or Zr could be checked. Other temperatures are nearly unchecked, and the cold values can be much lower still, as Si₃N₄'s was at 100 K.", "at_300_k_w_per_m_k": 0.747, "along_x_y_and_z_at_300_k_w_per_m_k": [0.683, 0.843, 0.716], "by_temperature_w_per_m_k": {"100 K": 0.356, "150 K": 0.493, "200 K": 0.598, "250 K": 0.681, "300 K": 0.747, "400 K": 0.846, "500 K": 0.914, "600 K": 0.96}}, "dielectric_response": {"method": "Perturbation theory in r²SCAN+rVV10 by our DFT code, on a shifted 2×2×2 mesh, with the ions' part from the harmonic modes at Γ. One soft mode can dominate that part in a cell.", "known_error": "These weren't themselves checked against measurements. In 356 oxide cells both constants were a median 2% above those of a method in VASP, whose static constant erred by about 25% against measured oxides. That one was 1.6 to 1.8 times too high for five of nine films with much La or Zr, and only 0.4 to 0.6 of the four highest measured constants, those of Nb₂O₅, SrTa₂O₆, LaLuO₃ and a bismuth borate.", "electronic_dielectric_constant": 2.32, "static_dielectric_constant": 5.18, "mean_born_charges_e": {"B": 2.18, "Li": 1.09, "O": -1.55, "Si": 3.16}}, "notes_on_the_results": {"caution": ["In this cell, as last relaxed in r²SCAN+rVV10 by our DFT code, boron has only two neighbours within 2 Å at 2 of 27 sites. The learned potential's fast quench often leaves such atoms, which a real glass needn't have. In r²SCAN+rVV10, cells with them typically have a harmonic mode at 1,800 to 2,100 cm⁻¹, which cells without them lack."]}, "run_times": ["r²SCAN+rVV10 relaxation, perturbation theory with a field and Allen–Feldman sums in our DFT code (102 atoms): 363 s on 16 vCPUs (AMD EPYC)."]}